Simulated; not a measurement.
{"formula": "Ta", "space_group": "Im-3m", "property": "the elastic constants, and the bulk, shear and Young's moduli", "method": {"name": "small strains, starting from the crystal as relaxed in vdW-DF2", "program": "VASP 6.6.1", "run_in": "vdW-DF2", "as_run": ["VASP strained the relaxed crystal, in vdW-DF2."], "in_general": "The cell is strained slightly along each independent direction, its atoms are relaxed, and the elastic constants are read from the stresses, in the ground state's own method and magnetic order. The moduli are Hill's means for a dense polycrystal at 0 K. They say how a perfect crystal gives at first, and nothing of when it yields or breaks. Our DFT code, VASP or ABINIT gives the forces and stresses, and our own scripts fit the constants to them. Outside our DFT code they also relax the atoms, and they correct VASP's stress for its cutoff."}, "notes": ["VASP strained the relaxed crystal, in vdW-DF2."], "values": {"bulk_modulus_in_GPa": 182, "shear_modulus_in_GPa": 55, "Young's_modulus_in_GPa": 150}, "structure": {"cell": {"a": 3.377}, "sites": [["Ta", "2a", 0, 0, 0]], "relaxed_in": "vdW-DF2", "starting_structure": "a measured one from the Crystallography Open Database"}, "notes_on_the_results": {"notes": ["Elastic constants in GPa (atoms relaxed under strains of about 2%): C₁₁ = 239, C₁₂ = 153, C₄₄ = 65.6.", "A polycrystal, by Hill's mean: bulk modulus 182 GPa, shear modulus 55.2 GPa, Young's modulus 150 GPa, Poisson's ratio 0.36."]}, "run_times": {"this_calculation": ["The learned potential PET-OMat, finite-difference Hessian to precondition DFT's relaxation, 2 runs (1 atom): 1 s each on 4 vCPUs (AMD EPYC).", "VASP, vdW-DF2 relaxation in a fixed cell for the elastic constants, 2 runs (1 atom, 28×28×28 k-mesh, 1 step): 85 s to 1.7 min each on 16 vCPUs (AMD EPYC).", "Together these used 49 vCPU-minutes."]}}